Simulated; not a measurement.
{"formula": "Zn2SiO4", "space_group": "Pnma", "property": "core-level shift in X-ray photoemission", "of": {"line": "Si 2p", "reference": "silicon, in space group 227"}, "method": {"name": "r²SCAN without spin–orbit coupling, with a core electron taken out of one atom in a supercell of 56 atoms, and the valence electrons relaxed (ΔSCF). Our own script subtracts the reference crystal's result", "program": "VASP 6.6.1, with our DFT code and pydefect 0.10.1 for a charged supercell's images", "known_error": "In our tests on 16 lines of oxides with a gap, 11 shifts were 0.4 to 1.5 eV above the measured ones, by 1.1 on average, and the others, which were Ti's and those of the narrow-gap Bi₂O₂Se, were up to 0.8 below them."}, "notes": ["The hole leaves the supercell charged. The screening part includes a correction of +0.76 eV for its periodic images, with the electrons' permittivity of 3.0 that our DFT code gives in r²SCAN.", "Where Si is bonded to oxygen or fluorine, as here, its line is less sure than usual. In our tests on oxides, a second code's shifts differed from VASP's by 0.3 to 0.5 eV.", "Counted from the valence band's top, as the known error's measurements of such crystals are too, a shift tells as much of that top as of the atom's charge. Counted from the Fermi level, as most spectra are, the line would lie higher by up to that top's real distance from the conduction band. The top is r²SCAN's, whose error differs between kinds of state, so a small shift between two crystals with unlike tops may be the functional's.", "The reference is counted from its valence band's top, so the shift is higher than it would be from its Fermi level, by up to its gap. The reference's hole is corrected for its periodic images, and that is subtracted with it.", "A positive shift is a higher binding energy than the reference's. The initial-state part is from the level's depth in the ground state, and the screening part is positive where the hole is screened less well than in the reference. Satellites, vibrations and surfaces are left out.", "The level's depth is from the crystal's own cell, and the screening part from two runs of the supercell with the same settings, with the hole and without. There the hole's atom is a species of its own, and the others may have softer PAW files.", "The reference was calculated at its measured structure.", "The remaining notes are on the crystal's structure and ground state.", "The measured crystal that matches it was made under high pressure, and may be only metastable at normal pressure.", "A real form can lie above another if it is made at high pressure or temperature. DFT can also misrank two forms, as r²SCAN puts rutile above anatase, and hcp Co above bcc.", "The gap in r²SCAN is typically 20 to 30% too narrow, by our tests."], "caution": "The crystal's structure or ground state is in some doubt; see the notes after the results.", "structure": {"cell": {"a": 10.279, "b": 6.657, "c": 5.064}, "sites": [["Zn", "8d", 0.156, 0.0004, 0.1755], ["Si", "4c", 0.4079, 0.25, 0.1767], ["O", "4c", 0.0606, 0.25, 0.2383], ["O", "4c", 0.3878, 0.25, 0.8567], ["O", "8d", 0.1629, 0.5497, 0.795]], "relaxed_in": "r²SCAN", "starting_structure": "a measured one from the Crystallography Open Database"}, "values": {"binding_energy_from_the_valence_band_top_eV": 99.43, "binding_energy_shift_eV": 0.64, "initial_state_part_eV": -1.55, "screening_part_eV": 2.2, "counted_from": "the valence band's top", "reference_counted_from": "the valence band's top"}, "ground_state": {"method": "r²SCAN", "program": "our DFT code", "energy_above_hull_meV_per_atom": 14, "magnetic_order": "none"}, "notes_on_the_results": {"notes": ["The remaining notes are on the crystal's structure and ground state.", "The crystal lies 14 meV per atom above another structure of this formula, a measured one (COD 9007627) in space group R-3."]}, "run_times": {"this_property": ["Our DFT code, r²SCAN DFPT permittivity and Born charges with their ground state (28 atoms, 36 k-points, further k-points of its own for the field's response): 27 s on 16 vCPUs (AMD EPYC).", "Our DFT code, r²SCAN DFPT permittivity and Born charges with their ground state (2 atoms, 9×9×9 k-mesh, 9×9×9 k-mesh for the density and further k-points of its own for the field's response): 3 s on 4 vCPUs (AMD EPYC).", "pydefect, image-charge correction, 2 runs: 2 s each on 4 vCPUs (AMD EPYC).", "Its runs, timed or not, include those on its reference."]}}